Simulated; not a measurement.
{"formula": "FeNi2Pt", "space_group": "I-4m2", "property": "orbital make-up of the electronic states", "method": {"name": "r²SCAN, with Löwdin's projections of the states", "program": "our DFT code", "known_error": "In our tests on 61 crystals, our DFT code and VASP agreed within 0.05 eV on a centre and 1 point on a share nine times in ten, but another choice of orbitals often changes a share by 10 to 60% of itself, and typically moves a centre by 0.1 eV, or by 0.3 for an early metal's d and 0.7 for a metal's p."}, "notes": ["Our DFT code projects the states on free atoms' orbitals, made orthogonal by Löwdin's method, and our own script averages over energy, so counts and shares are approximate.", "A shell's centre is the mean energy of the middle 80% of its filled states, over all its element's atoms, and its marks are the means around their 10% and 90% points. Its count includes its share of the bonds, so a formally empty shell has one too.", "Energies are from the Fermi level, and states are counted down to −12 eV. A shell may have gaps between its marks, so its centre is a mean and needn't be a level. Weight in a distant band can pull a mark far out, and the centre too.", "Densities of states are of both spins, and are converged to about 5%, except beside narrow peaks and in dips. Those at the Fermi level are averaged over about 0.1 eV, so beside a steep edge they take in its tail.", "The rest of the states lies in shells that aren't named, such as most elements' outer s, or in no orbital, as between the atoms. Most metals' empty p shells aren't projected on, so their neighbours' counts and shares take in part of that weight.", "These states are calculated without spin–orbit coupling, which would split Pt 5d.", "The remaining notes are on the crystal's structure and ground state.", "r²SCAN puts the magnetic metals Cr, Fe and Co too low in energy beside many of their compounds, so one that has been made can seem unstable, most of all where that element is among its competing phases.", "r²SCAN can give a metal moments that are too large, or that the real one lacks, and can choose the wrong order."], "structure": {"cell": {"a": 3.669, "c": 7.278}, "sites": [["Fe", "2a", 0, 0, 0], ["Ni", "2b", 0, 0, 0.5], ["Ni", "2c", 0, 0.5, 0.25], ["Pt", "2d", 0, 0.5, 0.75]], "relaxed_in": "r²SCAN", "starting_structure": "a calculated one from the Alexandria database"}, "values": {"filled_shells": {"Fe 3d": {"electrons_per_atom": 6.5, "centre_eV": -3.61, "lower_mark_eV": -5.7, "upper_mark_eV": -1.2}, "Ni 3d": {"electrons_per_atom": 8.8, "centre_eV": -2.14, "lower_mark_eV": -4.4, "upper_mark_eV": -0.8}, "Pt 5d": {"electrons_per_atom": 9.1, "centre_eV": -4.04, "lower_mark_eV": -5.9, "upper_mark_eV": -1.3}}, "states_at_the_fermi_level_per_eV_per_atom": 0.97, "mean_states_per_eV_per_atom_in_ranges_from_the_fermi_level": {"−1.5 to 0 eV": 1.36, "−0.3 to 0 eV": 0.79, "0 to 0.3 eV": 0.77, "0 to 1.5 eV": 0.87}, "shares_at_the_fermi_level_percent": {"Ni 3d": 69, "Fe 3d": 11, "Pt 5d": 9, "the rest": 11}, "states_at_the_fermi_level_per_eV_per_atom_of_its_element": {"Fe 3d": 0.43, "Ni 3d": 1.34, "Pt 5d": 0.35}}, "ground_state": {"method": "r²SCAN", "program": "our DFT code", "energy_above_hull_meV_per_atom": 32, "magnetic_order": "ferromagnetic"}, "notes_on_the_results": {"notes": ["Within 1.5 eV of the Fermi level the density of states, per eV and atom and averaged over about 0.1 eV, is highest (2.32) at −1.10 eV. Within 1.5 eV of the Fermi level it is lowest (0.55) at −0.40 eV.", "The remaining notes are on the crystal's structure and ground state.", "The crystal lies 32 meV per atom above another structure of this formula, one from Alexandria in space group P4/mmm."]}, "run_times": {"this_property": ["Our DFT code, r²SCAN single point with density of states (4 atoms, 11×11×11 k-mesh, 20×20×20 k-mesh for the density of states, spin-polarised): 38 s on 16 vCPUs (AMD EPYC)."]}}